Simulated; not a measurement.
{"title": "HCl breaking the Si–O back bond of (*O)₃Si(CH₃), on α-cristobalite SiO₂(101) with 4.9 Si–CH₃ per nm²", "sort": "cleavage of a back bond", "process": "chemical etching, by neutral molecules or atoms in a vacuum, with no ions, light or solvent", "equation": "(*O)₃Si(CH₃) + HCl(g) → (*O)₂SiCl(CH₃) + *OH", "notation": "A star marks an atom that is bound to the rest of the solid, a dot a dangling bond, and (g) one molecule or atom in the gas.", "surface": "α-cristobalite SiO₂(101) with 4.9 Si–CH₃ per nm².", "molecules": ["HCl, hydrogen chloride"], "series": [{"series": "A molecule breaks one of a surface atom's bonds (the proton's relay: none; the surface: α-cristobalite SiO₂(101) with 4.9 Si–CH₃ per nm²; the site: 1; the bond: to *O (a back bond); the atom's end groups: (CH₃); the atom's bonds to the solid: 3)", "what_changes": "the etchant", "here": "HCl"}, {"series": "A molecule breaks one of a surface atom's bonds (the etchant: HCl; the proton's relay: none; the atom's end groups: (CH₃); the atom's bonds to the solid: 3; the kind of bond: one to the solid)", "what_changes": "the surface and its site", "here": "α-cristobalite SiO₂(101) with 4.9 Si–CH₃ per nm²; site 1; (*O)₃Si(CH₃); bond to *O (a back bond)"}], "method": {"slab": "The slab was cut from the bulk crystal, with two sheets of tetrahedra. Its lowest layers are held at the bulk's places, and their cut bonds are capped with H. Its top was annealed with the learned potential PET-MAD-S 1.6, and r²SCAN+rVV10 then chose among several forms. For this record DFT relaxed all but the 40 held atoms of the slab's 128 (Si₃₂C₈H₃₂O₅₆), in a periodic cell of 12.86 by 12.86 Å at 99° (1.63 nm²) that is 22.5 Å high. The cell's sides and the held atoms' places were set beforehand, with our DFT code, another plane-wave PAW code.", "dft": "Plane-wave PAW DFT in VASP 6.6.1, with a cutoff of 500 eV, the Γ point alone, Gaussian smearing of 0.01 eV and a dipole correction. Each gas is one molecule in a box, at the same cutoff. The PAW datasets are VASP's C_GW_new, Cl_h, H_GW, O_GW_new and Si, whose projectors are applied in real space on slabs. Structures were converged on r²SCAN+rVV10's own forces, to 0.03 eV/Å unless a doubt says otherwise, by our optimiser, in which a learned potential only chooses the next point. Each energy is then a single point from a fresh start, with its total moment held at a whole number. Where a closed shell on a slab had orbitals that polarise easily, or a narrow gap, a start with opposed moments was tried too, and a triplet if that won, if the gap was narrow or, in r²SCAN+rVV10, if one atom had filled and empty levels close together. A molecule with a small gap was tried at other total moments. Other methods began from r²SCAN+rVV10's moments, and on a slab kept an open shell's total. The lowest state is given, and that search can miss a lower one. The values in HSE06-D3(BJ), rev-vdW-DF2 and RPBE are such single points on r²SCAN+rVV10's structures, and not those methods' own minima or saddles. RPBE has no dispersion term, so can put a state that dispersion binds, as it does a large adsorbed molecule, far too high. Short launches in RPBE start each run, seed its spins, and print the charges of r²SCAN+rVV10's orbitals, which they then hold still. Their energies and forces, of which VASP can warn, aren't used. HSE06's exact exchange is on VASP's coarser grid (PRECFOCK = Fast), which by an estimate puts about 1% of such cases off by 0.02 to 0.05 eV, or over 10% of a small value.", "search": "Paths were searched with the potential PET-MAD (PET-MAD-S 1.6, learned from r²SCAN without spin), with D3(BJ) added. From 3 choices of reacting atoms it relaxed 107 poses with the bonds half made, tried to climb from 14 of them to saddles, and drove the bonds from 10 other starts, and found 12 paths, repeats included. 5 of the lowest paths were then tried in DFT. The record gives one that runs downhill from the gas if there is one, and otherwise the lowest, preferring those without side reactions. Each saddle has a negative curvature in DFT, and was followed down on both sides. A lower path, or another reaction altogether, may exist. Any barrier between the gas and the path's start wasn't searched for in DFT. Beside those counts, a second search from 32 new starts, with another learned potential, offered DFT two further paths. The path that is given came from it. The lowest product was also sought by a second search, from new starts.", "clusters": "A value “on a cluster” is the slab's in HSE06-D3(BJ), plus the named method's less HSE06-D3(BJ)'s on CH9ClO3Si2, which is cut from each structure around the reacting atoms, with H on its 5 cut bonds. A gas is its own cluster. Those runs are PySCF's, all-electron and scalar-relativistic (X2C), with density fitting and no counterpoise correction. The functionals are in x2c-TZVPPall with added diffuse functions, and the VV10 and rVV10 terms are evaluated on densities that were converged without them. CCSD(T) is on restricted Hartree–Fock orbitals in x2c-TZVPPall, with a frozen core, and without the empty natural orbitals that MP2 and HSE06 hardly fill. MP2 adds those orbitals and the step to x2c-QZVPPall with diffuse functions, without extrapolating. Whatever the cluster leaves out, such as most of a molecule's binding by dispersion, stays the hybrid's. As a test of the cut, the change from r²SCAN+rVV10 to HSE06-D3(BJ) in the barrier differs by 0.00 eV between cluster and slab, or 0% of that value. In six steps of deposition, ωB97M-V's values on a cluster lay a mean 0.07 eV (6%) from its values on the whole slab in our DFT code, mostly binding more, and 0.19 eV (25%) for one adsorption.", "zero_point_terms": "They are harmonic, from the vibrations of 11 atoms at and around the reacting bonds, with all the others held. DFT's are from central differences of 0.03 Å, which soften the turning of an X–H, so that a free H₂'s or HF's reads up to about 200i cm⁻¹. "}, "known_errors": ["Where 17 saddles from the same search were set against experiments, mostly for small molecules on silicon and metals, r²SCAN+rVV10's energy from the gas was off by 0.38 eV on average (70% of their mean size), and too low in 16. Against seven measured activation energies of eliminations from silanes, halodisilanes and germanes in the gas, r²SCAN+rVV10 with zero-point terms was off by 0.18 eV on average (8%), and missed our mark on the changes between like reactions (0.28 eV off, or about 100% of their mean size). On those molecules ωB97M-V (7%) and CCSD(T) (5%) met our marks. The highest step of one atom's removal didn't predict the measured activation energies of eight whole etches of Si and SiO₂, and missed our mark. Three of those, all by halogens or their atoms, had a stage for which no path to a stable product was found, and the other five were off by 0.8 eV on average (about 80%). These checks, and any counts of repeated searches, are from calculations in our DFT code, another code. The quickest 26 of 28 steps that were searched afresh in both codes had the same sort of outcome, though in one a search found only a part of the path. Their r²SCAN+rVV10 barriers and other energies differed by a mean 0.018 eV (under 2%), and by at most 0.05 eV but for two reaction energies (0.13 and 0.28 eV), whose searches probably found different products. The other 2 weren't compared.", "In a random 44 steps with a whole barrier, a harder search from another seed moved that by a mean 0.04 eV (3%), and lowered no highest saddle by over 0.05 eV, but in two it found only a barrier 0.3 or 0.5 eV (5 or 48%) higher. Of eight with a partial or stray path, it lowered one by 1.05 eV (75% of those barriers' mean). Of 11 with no barrier, it gave a saddle in one. ", "Energies are electronic ones, extrapolated to no smearing, with no zero-point, thermal or entropy terms and no spin–orbit coupling. They hold for this slab and coverage, and the slab's size wasn't varied for this case."], "reacting_bonds": {"mechanism_searched": "The reacting Si atom gains Cl, and the O atom from which it parts gains H.", "site_and_mechanism": "directly", "bonds_to_form": ["Si81–Cl129", "O78–H130"], "bonds_to_break": ["Cl129–H130", "Si81–O78"]}, "outcome": "One saddle was found on the path.", "values": [{"quantity": "barrier", "definition": "The energy of the saddle less that of the adsorbed complex. The path itself starts 0.04 eV above the latter, and no barrier between those two was calculated.", "eV": {"r²SCAN+rVV10": 1.59, "CCSD(T) on a cluster": 1.76, "HSE06-D3(BJ)": 1.62, "rev-vdW-DF2": 1.52, "RPBE": 1.74, "ωB97M-V on a cluster": 1.63}, "agreement": "The slab's 3 methods with dispersion span 0.10 eV, or 6% of r²SCAN+rVV10's value.", "zero_point_term_to_add_eV": {"r²SCAN+rVV10": 0.08}}, {"quantity": "saddle's energy from the gas", "definition": "The energy of the saddle less that of the reactants apart. It's negative where the saddle lies below the gas's level.", "eV": {"r²SCAN+rVV10": 1.27, "CCSD(T) on a cluster": 1.44, "HSE06-D3(BJ)": 1.28, "rev-vdW-DF2": 1.2, "RPBE": 1.77, "ωB97M-V on a cluster": 1.3}, "agreement": "The slab's 3 methods with dispersion agree on the sign, and span 0.08 eV, or 6% of r²SCAN+rVV10's value. RPBE, without dispersion, has the same sign as r²SCAN+rVV10.", "zero_point_term_to_add_eV": {"r²SCAN+rVV10": 0.13}}, {"quantity": "reverse barrier", "definition": "The energy of the saddle less that of the path's end.", "eV": {"r²SCAN+rVV10": 0.64, "CCSD(T) on a cluster": 0.66, "HSE06-D3(BJ)": 0.62, "rev-vdW-DF2": 0.55, "RPBE": 0.52, "ωB97M-V on a cluster": 0.61}, "agreement": "The slab's 3 methods with dispersion span 0.09 eV, or 14% of r²SCAN+rVV10's value.", "zero_point_term_to_add_eV": {"r²SCAN+rVV10": -0.01}}, {"quantity": "adsorption energy", "definition": "The energy of the adsorbed complex less that of the reactants apart. It's negative where the gas binds, before it reacts. Only places near the reacting sites were searched.", "eV": {"r²SCAN+rVV10": -0.33, "CCSD(T) on a cluster": -0.33, "HSE06-D3(BJ)": -0.33, "rev-vdW-DF2": -0.32, "RPBE": 0.03, "ωB97M-V on a cluster": -0.33}, "agreement": "The slab's 3 methods with dispersion agree on the sign, and span 0.01 eV, or 3% of r²SCAN+rVV10's value.", "zero_point_term_to_add_eV": {"r²SCAN+rVV10": 0.05}}, {"quantity": "reaction energy", "definition": "The energy of the path's end less that of the reactants apart. It's negative where the step releases energy. The product is the minimum in which this path ends, and may not be the lowest.", "eV": {"r²SCAN+rVV10": 0.63, "CCSD(T) on a cluster": 0.77, "HSE06-D3(BJ)": 0.66, "rev-vdW-DF2": 0.65, "RPBE": 1.24, "ωB97M-V on a cluster": 0.69}, "agreement": "The slab's 3 methods with dispersion agree on the sign, and span 0.03 eV, or 5% of r²SCAN+rVV10's value. RPBE, without dispersion, has the same sign as r²SCAN+rVV10.", "zero_point_term_to_add_eV": {"r²SCAN+rVV10": 0.14}}, {"quantity": "reaction energy to the lowest product found", "definition": "The same equation's energy, to the lowest product of a separate search over sites and conformers, which a learned potential proposed and DFT relaxed. No path to that product was calculated. This case's series take this value. Its route or site: directly. In it O57 is bonded to H130 and Si53; Si81 is bonded to O85, O78, C113 and Cl129; Cl129 is bonded to Si81; H130 is bonded to O57.", "eV": {"r²SCAN+rVV10": 0.06, "HSE06-D3(BJ)": 0.11, "rev-vdW-DF2": 0.08, "RPBE": 0.63}, "agreement": "The slab's 3 methods with dispersion agree on the sign, and span 0.05 eV. RPBE, without dispersion, has the same sign as r²SCAN+rVV10."}], "rate_constants": {"about": "log₁₀ of rates in s⁻¹ over one saddle at one site, by harmonic transition-state theory. Each takes its method's energies, and r²SCAN+rVV10's quantum vibrations of the atoms that the zero-point terms cover, with those under 50 cm⁻¹ raised to that. The spread is that of the methods with dispersion. It isn't the whole error, since tunnelling, other paths, anharmonic motion and the other atoms' entropy are left out. None is given where a barrier is too low for the theory, or from a molecule that the method binds by under 3kT. They haven't been checked against measurements, and aren't rates of growth or etching.", "tables": [{"of": "From the gas over the saddle. It's for a free site and an ideal gas at 1 Torr, and holds while adsorbed molecules mostly desorb again. None is given where they would mostly fill the site.", "rates": [{"celsius": 25, "log10_per_second": {"r²SCAN+rVV10": -21.2, "CCSD(T) on a cluster": -24.1, "HSE06-D3(BJ)": -21.5, "rev-vdW-DF2": -20.1, "RPBE": -29.6, "ωB97M-V on a cluster": -21.8}, "spread_in_decades": 4.0}, {"celsius": 250, "log10_per_second": {"r²SCAN+rVV10": -11.1, "CCSD(T) on a cluster": -12.8, "HSE06-D3(BJ)": -11.3, "rev-vdW-DF2": -10.5, "RPBE": -15.9, "ωB97M-V on a cluster": -11.5}, "spread_in_decades": 2.3}, {"celsius": 600, "log10_per_second": {"r²SCAN+rVV10": -5.7, "CCSD(T) on a cluster": -6.7, "HSE06-D3(BJ)": -5.8, "rev-vdW-DF2": -5.3, "RPBE": -8.6, "ωB97M-V on a cluster": -5.9}, "spread_in_decades": 1.4}]}, {"of": "From the adsorbed complex over the saddle. The molecule can desorb instead, so this doesn't rank gases by how readily they react.", "rates": [{"celsius": 25, "log10_per_second": {"r²SCAN+rVV10": -16.6, "CCSD(T) on a cluster": -19.4, "HSE06-D3(BJ)": -16.9, "rev-vdW-DF2": -15.3, "RPBE": null, "ωB97M-V on a cluster": -17.1}, "spread_in_decades": 4.1}, {"celsius": 250, "log10_per_second": {"r²SCAN+rVV10": -4.4, "CCSD(T) on a cluster": -6.1, "HSE06-D3(BJ)": -4.6, "rev-vdW-DF2": -3.7, "RPBE": null, "ωB97M-V on a cluster": -4.8}, "spread_in_decades": 2.4}, {"celsius": 600, "log10_per_second": {"r²SCAN+rVV10": 2.0, "CCSD(T) on a cluster": 1.0, "HSE06-D3(BJ)": 1.9, "rev-vdW-DF2": 2.4, "RPBE": null, "ωB97M-V on a cluster": 1.8}, "spread_in_decades": 1.4}]}, {"of": "Backwards from the path's end over the saddle.", "rates": [{"celsius": 25, "log10_per_second": {"r²SCAN+rVV10": 1.7, "CCSD(T) on a cluster": 1.3, "HSE06-D3(BJ)": 2.1, "rev-vdW-DF2": 3.3, "RPBE": 3.7, "ωB97M-V on a cluster": 2.2}, "spread_in_decades": 2.0}, {"celsius": 250, "log10_per_second": {"r²SCAN+rVV10": 6.4, "CCSD(T) on a cluster": 6.1, "HSE06-D3(BJ)": 6.6, "rev-vdW-DF2": 7.3, "RPBE": 7.5, "ωB97M-V on a cluster": 6.7}, "spread_in_decades": 1.2}, {"celsius": 600, "log10_per_second": {"r²SCAN+rVV10": 8.8, "CCSD(T) on a cluster": 8.7, "HSE06-D3(BJ)": 8.9, "rev-vdW-DF2": 9.4, "RPBE": 9.5, "ωB97M-V on a cluster": 9.0}, "spread_in_decades": 0.7}]}]}, "states": {"about": "All of these are r²SCAN+rVV10's, unless a key names another method. An atom's number is its place in the cell, and a bonded neighbour is any atom within about 1.3 times the sum of the covalent radii, which at a saddle can be a mere contact. Energies count from the surface before the step, with any arriving gas far away. An imaginary wavenumber is from DFT's curvature along a direction that the optimiser's model gave, so its size is roughly a lower limit. Stiff vibrations are the harmonic ones above 1300 cm⁻¹, of the atoms around the reacting bonds alone. A slab's gap and edges are those of the whole thin slab at its k-points, surface states and underside included, so they aren't the material's own. Where a molecule has no bound empty level, its LUMO is a state of its box. The dipole is the whole cell's, and is positive where its positive end is on top. Bader's charges are from VASP's smooth valence density, in basins that critic2 found, and in tests lay up to 0.23 e from those of our DFT code (about 6% of Si's, and 10% of H's). ", "in_order": [{"state": "the surface before the step", "is": "a minimum", "lengths_Å": {"Si81–O78": 1.63}, "stiff_vibrations_per_cm": [1442, 1443, 3029, 3105, 3125], "bonded_neighbours_Å": {"O78": "Si54 1.62, Si81 1.63", "Si81": "O85 1.62, O57 1.63, O78 1.63, C113 1.84"}, "bader_charges_e": {"O78": -1.64, "Si81": 3.14}, "gap_eV": {"r²SCAN+rVV10": 6.68, "HSE06-D3(BJ)": 7.37}, "band_edges_from_the_vacuum_eV": {"r²SCAN+rVV10": {"highest_filled": -7.32, "lowest_empty": -0.64}, "HSE06-D3(BJ)": {"highest_filled": -8.13, "lowest_empty": -0.77}}, "dipole_e_Å": 0.76, "angles_deg": {"Si81–O78–Si54": 141}}, {"state": "the arriving gas", "is": "a molecule of HCl", "lengths_Å": {"Cl129–H130": 1.28}, "stiff_vibrations_per_cm": [2979], "bonded_neighbours_Å": {"Cl129": "H130 1.28", "H130": "Cl129 1.28"}, "bader_charges_e": {"Cl129": -0.3, "H130": 0.3}, "homo_lumo_gap_eV": {"r²SCAN+rVV10": 7.79, "HSE06-D3(BJ)": 8.3}}, {"state": "the adsorbed complex", "is": "a minimum off the path, the lowest that was found with the gas whole, which may lie at another site", "energy_eV": -0.33, "lengths_Å": {"Cl129–H130": 1.3, "H130–O88": 1.84, "H130–Si64": 2.87}, "stiff_vibrations_per_cm": [1442, 1442, 2596, 3027, 3104, 3122], "bonded_neighbours_Å": {"Si64": "O68 1.61, O48 1.61, O69 1.61, O88 1.63", "O88": "Si64 1.63, Si84 1.64", "Cl129": "H130 1.30", "H130": "Cl129 1.30"}, "bader_charges_e": {"Si64": 3.25, "O88": -1.62, "Cl129": -0.41, "H130": 0.38, "sum over the atoms from the gas": -0.03}, "gap_eV": {"r²SCAN+rVV10": 6.75, "HSE06-D3(BJ)": 7.51}, "dipole_e_Å": 0.5}, {"state": "the path's start", "is": "a minimum", "energy_eV": -0.29, "lengths_Å": {"Si81–Cl129": 4.06, "O78–H130": 3.25, "Cl129–H130": 1.3, "Si81–O78": 1.63}}, {"state": "the saddle", "is": "a saddle", "energy_eV": 1.27, "lengths_Å": {"Si81–Cl129": 2.25, "O78–H130": 0.97, "Cl129–H130": 2.33, "Si81–O78": 2.07}, "angles_deg": {"H130–Cl129–Si81": 65, "O78–Si81–Cl129": 76, "Cl129–H130–O78": 100, "Si81–O78–H130": 101}, "stiff_vibrations_per_cm": [1439, 1447, 3042, 3113, 3165, 3603], "bonded_neighbours_Å": {"O78": "H130 0.97, Si54 1.67, Si81 2.07", "Si81": "O85 1.62, O57 1.67, O78 2.07, C113 1.87, Cl129 2.25", "Cl129": "Si81 2.25", "H130": "O78 0.97"}, "bader_charges_e": {"O78": -1.49, "Si81": 3.03, "Cl129": -0.77, "H130": 0.67, "sum over the atoms from the gas": -0.09}, "gap_eV": {"r²SCAN+rVV10": 5.93, "HSE06-D3(BJ)": 6.61}, "dipole_e_Å": 0.45}, {"state": "the path's end", "is": "a minimum", "energy_eV": 0.63, "lengths_Å": {"Si81–Cl129": 2.06, "O78–H130": 0.96, "Cl129–H130": 3.61, "Si81–O78": 2.9}, "stiff_vibrations_per_cm": [1442, 1450, 3032, 3111, 3140, 3742], "bonded_neighbours_Å": {"O78": "H130 0.96, Si54 1.61", "Si81": "O85 1.62, O57 1.63, C113 1.85, Cl129 2.06", "Cl129": "Si81 2.06", "H130": "O78 0.96"}, "bader_charges_e": {"O78": -1.5, "Si81": 3.05, "Cl129": -0.77, "H130": 0.69, "sum over the atoms from the gas": -0.07}, "gap_eV": {"r²SCAN+rVV10": 6.49, "HSE06-D3(BJ)": 7.11}, "dipole_e_Å": 0.57}]}, "structures": {"about": "Positions in Å of the reacting groups and the atoms that hold them, with the vacuum along +z. The minima and saddles are r²SCAN+rVV10's. The slab is periodic in its plane, so two bonded atoms may be printed a cell apart.", "the path's start": "Si54 4.75 0.36 11.34; O57 7.43 -1.65 11.76; O78 5.96 0.40 12.42; Si81 7.28 -0.45 12.86; O85 8.58 0.52 12.84; C113 7.11 -1.11 14.57; Cl129 6.58 2.62 15.43; H130 5.98 3.01 14.34", "the saddle": "Si54 4.94 0.34 11.36; O57 7.57 -1.63 11.99; O78 6.41 0.54 12.12; Si81 7.72 -0.58 13.28; O85 8.94 0.43 12.92; C113 8.16 -1.75 14.66; Cl129 6.60 0.65 14.79; H130 6.44 1.40 12.59", "the path's end": "Si54 4.84 0.48 11.37; O57 7.78 -1.73 12.18; O78 6.15 0.91 12.22; Si81 8.12 -0.81 13.49; O85 8.70 0.61 12.96; C113 9.33 -1.42 14.74; Cl129 6.41 -0.67 14.64; H130 6.68 1.65 11.89"}, "run_times": ["search for the lowest product with the learned potential PET-MAD and D3(BJ) (130 atoms): 496 s on 16 vCPUs (AMD EPYC).", "search for the step's paths with the learned potential PET-MAD and D3(BJ) (130 atoms): 4,100 s on 16 vCPUs (Intel Xeon).", "starts for a second search with the learned potential PET-MAD and D3(BJ) (130 atoms): 418 s on 8 vCPUs (AMD EPYC).", "searches for saddles and their ends with a learned potential, and not DFT (130 atoms): 44 s on one shared H100.", "single points on a second search's paths with the learned potential PET-MAD and D3(BJ) (130 atoms): 63 s on 4 vCPUs (Intel Xeon).", "first guesses at the step's saddles with the learned potential PET-MAD and D3(BJ) (130 atoms): 391 s on 16 vCPUs (Intel Xeon).", "relaxations with a learned potential, and not DFT (130 atoms): 62 s on one shared H100.", "checks of the proposed structures with the learned potential PET-MAD and D3(BJ) (130 atoms): 35 s on 8 vCPUs (Intel Xeon).", "single points of a molecule or a capped cluster in HSE06-D3(BJ), ωB97M-V, r²SCAN+rVV10, in a triple-zeta basis, in PySCF, 5 runs (2 to 16 atoms): 6 to 89 s each on 8 vCPUs (AMD EPYC).", "CCSD(T) of a molecule or a capped cluster in a triple-zeta basis, with MP2 in a quadruple-zeta one, in PySCF, 2 runs (2 to 14 atoms): 8 to 111 s each on 8 vCPUs (AMD EPYC).", "CCSD(T) of a molecule or a capped cluster in a triple-zeta basis, with MP2 in a quadruple-zeta one, in PySCF, 3 runs (16 atoms): 199 to 263 s each on 16 vCPUs (AMD EPYC)."]}